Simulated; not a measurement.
{"material": "amorphous Ga₀.₆La₀.₄O₁.₅ on GaN", "family": "amorphous insulators on GaN and silicon carbide", "design": {"channel": "GaN", "host": "Ga", "guest": "La", "share": 0.4, "nitrogen": 0}, "what": "one cell of amorphous Ga₀.₆La₀.₄O₁.₅", "formula": "Ga25La17O63", "method": "Quenched from the melt with the learned potential PET-MAD, which also gave the vibrations, and relaxed with its cell in r²SCAN (our DFT code). The gap with vibrations is from one snapshot, so its difference from the gap at rest is noisy. A gap is at Γ. It passes over one filled level for every 20 anions, and up to as many empty ones that are spread over fewer than ten atoms. The optical permittivity is from r²SCAN in VASP.", "check_against_measurements": {"summary": "Barriers for holes were compared with 18 photoemission values from three groups, mostly of simple oxides on GaN. A change of insulator within one group's values was 0.63 eV off, against 1.03 eV for predicting no change, but among the metal oxides alone it was hardly better than predicting no change. Barriers for electrons failed the same check (1.6 eV off, no better than no change), and oxynitrides, the interface's own dipole and the other properties are unchecked.", "properties": {"barrier for holes": {"bar": "missed, with an error in a change of 0.63 eV, where 0.5 was allowed and predicting no change gives 1.03", "least_change_taken_as_resolved": "0.65 eV"}}, "failed": {"barrier for electrons": "an error in a change of 1.63 eV, against a bar of 0.50 and 1.60 for predicting no change"}}, "known_limit": "Against 12 measured cases on GaN and SiC, ten of this method's conduction edges were within about 0.8 eV, as often high as low. MgO's was about 3 eV too low, and that of an oxide of Al and Ti 1.5 eV too high. So a change in the barrier for electrons between insulators was no better than predicting none.", "caveats": ["By our own rule, a cell is partly crystallised if its cations' strongest Bragg peak is over half a perfect crystal's. Glassy ones have 0.15 to 0.4 of it, and some lie between.", "The hybrid's gaps of these glasses can miss those of real films by about 2 eV either way. Silica's is 9.9 eV against a measured 8.9 (Afanas'ev and Stesmans, 2000), and MgO's barriers on GaN are 2.3 eV for holes and 0.1 for electrons, against a measured 1.2 and 2.8 (Supardan and colleagues, 2019)."], "quench_ps": 13.8, "partly_crystallised": false, "density_g_cm3": 5.272, "optical_permittivity_zz": 3.496, "gap_ev": {"r2scan": 3.345, "hse06": 4.379, "dielectric_dependent_pbe0": 5.449, "dielectric_dependent_pbe0_with_vibrations": 5.079}, "cations": {"Ga": {"anions_around": 4.16, "median_bond_angstrom": 1.857}, "La": {"anions_around": 6.765, "median_bond_angstrom": 2.486}}, "largest_force_left_ev_angstrom": 0.033, "structure_from_learned_potential": {"lattice_angstrom": [[11.681, 0.0, 0.0], [0.0, 11.681, 0.0], [0.0, 0.0, 11.681]], "sites_fractional": [["O", 0.709, 0.6832, 0.7896], ["La", 0.6035, 0.5177, 0.4982], ["O", 0.3784, 0.8148, 0.4308], ["O", 0.7487, 0.4823, 0.0731], ["O", 0.2033, 0.2008, 0.6354], ["O", 0.895, 0.8715, 0.9049], ["Ga", 0.0681, 0.7392, 0.2324], ["Ga", 0.5964, 0.7703, 0.8551], ["Ga", 0.4347, 0.7533, 0.5875], ["Ga", 0.8211, 0.215, 0.8677], ["Ga", 0.2829, 0.5158, 0.5824], ["Ga", 0.462, 0.4784, 0.2683], ["Ga", 0.7399, 0.304, 0.632], ["O", 0.9768, 0.5371, 0.7113], ["O", 0.8881, 0.2283, 0.5812], ["O", 0.3076, 0.9514, 0.2383], ["Ga", 0.3341, 0.8493, 0.7802], ["O", 0.9534, 0.694, 0.5007], ["O", 0.0875, 0.1749, 0.3433], ["La", 0.7463, 0.9559, 0.2369], ["O", 0.7255, 0.0049, 0.4464], ["O", 0.552, 0.6787, 0.9781], ["La", 0.9432, 0.4822, 0.0861], ["Ga", 0.5045, 0.305, 0.9092], ["O", 0.2848, 0.0036, 0.7589], ["O", 0.4193, 0.5933, 0.5769], ["O", 0.1622, 0.6173, 0.5895], ["O", 0.7842, 0.0645, 0.0695], ["O", 0.3057, 0.5217, 0.9745], ["La", 0.8988, 0.7382, 0.7466], ["La", 0.6087, 0.1765, 0.4328], ["Ga", 0.7137, 0.8542, 0.4972], ["O", 0.4209, 0.0438, 0.9509], ["La", 0.0164, 0.3275, 0.6784], ["O", 0.2384, 0.4299, 0.4579], ["O", 0.565, 0.8679, 0.2436], ["O", 0.986, 0.1847, 0.8242], ["O", 0.9386, 0.6474, 0.2285], ["Ga", 0.78, 0.9687, 0.947], ["O", 0.2295, 0.0101, 0.4813], ["La", 0.6657, 0.6462, 0.1541], ["O", 0.9118, 0.6227, 0.9469], ["La", 0.5648, 0.0699, 0.7949], ["Ga", 0.9122, 0.7626, 0.0195], ["O", 0.4888, 0.8196, 0.7408], ["La", 0.1626, 0.5745, 0.8453], ["O", 0.4319, 0.0969, 0.3995], ["Ga", 0.0247, 0.2757, 0.2459], ["O", 0.7648, 0.7842, 0.3634], ["O", 0.527, 0.4566, 0.8835], ["Ga", 0.2861, 0.2752, 0.7525], ["O", 0.5782, 0.7667, 0.506], ["O", 0.8251, 0.338, 0.7675], ["La", 0.1338, 0.0284, 0.1974], ["O", 0.5222, 0.4975, 0.1259], ["O", 0.247, 0.4249, 0.7125], ["O", 0.435, 0.2389, 0.7811], ["O", 0.6593, 0.4407, 0.6639], ["O", 0.2916, 0.7778, 0.9094], ["O", 0.8735, 0.3218, 0.2594], ["Ga", 0.8678, 0.6683, 0.3693], ["O", 0.7787, 0.0701, 0.818], ["O", 0.983, 0.4327, 0.4801], ["O", 0.1666, 0.9883, 0.9887], ["O", 0.292, 0.8033, 0.6372], ["O", 0.2903, 0.1854, 0.2119], ["Ga", 0.4569, 0.5513, 0.9896], ["Ga", 0.8518, 0.4003, 0.3976], ["Ga", 0.1876, 0.0407, 0.6337], ["La", 0.7071, 0.2711, 0.1121], ["O", 0.4543, 0.2674, 0.0524], ["O", 0.7911, 0.8604, 0.6296], ["Ga", 0.5109, 0.7732, 0.3525], ["La", 0.4485, 0.0747, 0.1498], ["O", 0.0813, 0.7572, 0.8288], ["Ga", 0.0382, 0.2534, 0.9548], ["O", 0.6364, 0.9127, 0.9077], ["Ga", 0.1486, 0.8377, 0.9454], ["O", 0.8768, 0.2909, 0.9985], ["O", 0.7269, 0.3398, 0.4701], ["O", 0.0672, 0.7792, 0.0757], ["Ga", 0.1897, 0.504, 0.3245], ["La", 0.1425, 0.8079, 0.4932], ["O", 0.1634, 0.6574, 0.3286], ["Ga", 0.0166, 0.5627, 0.5604], ["O", 0.2215, 0.2213, 0.8932], ["O", 0.0549, 0.9577, 0.6263], ["O", 0.5261, 0.6211, 0.3184], ["O", 0.7887, 0.803, 0.1055], ["O", 0.6511, 0.2364, 0.9119], ["O", 0.505, 0.3768, 0.3796], ["La", 0.2631, 0.3441, 0.0798], ["O", 0.3125, 0.462, 0.2367], ["O", 0.0753, 0.2135, 0.1036], ["O", 0.6283, 0.1356, 0.2362], ["Ga", 0.3493, 0.9649, 0.3886], ["La", 0.2704, 0.2302, 0.4049], ["Ga", 0.2743, 0.0706, 0.907], ["O", 0.777, 0.5398, 0.37], ["O", 0.0565, 0.8733, 0.3112], ["O", 0.6552, 0.1677, 0.6363], ["La", 0.8688, 0.0444, 0.6318], ["O", 0.0939, 0.4188, 0.2293], ["O", 0.0842, 0.4089, 0.946], ["La", 0.7208, 0.4967, 0.85]]}, "structure_after_r2scan": {"lattice_angstrom": [[12.111, -0.073, -0.208], [-0.073, 11.523, 0.032], [-0.208, 0.032, 11.543]], "sites_fractional": [["O", 0.7001, 0.6777, 0.7776], ["La", 0.6071, 0.517, 0.4978], ["O", 0.3987, 0.8184, 0.4294], ["O", 0.7476, 0.4862, 0.0826], ["O", 0.207, 0.2027, 0.6303], ["O", 0.8893, 0.884, 0.8912], ["Ga", 0.0645, 0.7433, 0.2304], ["Ga", 0.5969, 0.7667, 0.8461], ["Ga", 0.4401, 0.7526, 0.5825], ["Ga", 0.8032, 0.2208, 0.8794], ["Ga", 0.2882, 0.5184, 0.5788], ["Ga", 0.4636, 0.4802, 0.2629], ["Ga", 0.7439, 0.2922, 0.6354], ["O", 0.9893, 0.5276, 0.7103], ["O", 0.8816, 0.2018, 0.6086], ["O", 0.3081, 0.9502, 0.2355], ["Ga", 0.3362, 0.8449, 0.7737], ["O", 0.9596, 0.6875, 0.5041], ["O", 0.0925, 0.1765, 0.3453], ["La", 0.7372, 0.9631, 0.2418], ["O", 0.6895, 0.9971, 0.4397], ["O", 0.5526, 0.6755, 0.9695], ["La", 0.9365, 0.4912, 0.0865], ["Ga", 0.4968, 0.3041, 0.9114], ["O", 0.2988, 0.0032, 0.755], ["O", 0.4235, 0.5909, 0.5722], ["O", 0.1665, 0.6136, 0.5895], ["O", 0.7773, 0.0745, 0.0741], ["O", 0.3068, 0.5213, 0.9696], ["La", 0.8909, 0.7138, 0.7446], ["La", 0.6012, 0.176, 0.4387], ["Ga", 0.7175, 0.8547, 0.5027], ["O", 0.4236, 0.0426, 0.9541], ["La", 0.0116, 0.3176, 0.6864], ["O", 0.2429, 0.4331, 0.4511], ["O", 0.5728, 0.8557, 0.2311], ["O", 0.9805, 0.1766, 0.8375], ["O", 0.9355, 0.6535, 0.2297], ["Ga", 0.7718, 0.9622, 0.9602], ["O", 0.2349, 0.0055, 0.4774], ["La", 0.6626, 0.6549, 0.1491], ["O", 0.8906, 0.6298, 0.9462], ["La", 0.5605, 0.068, 0.7924], ["Ga", 0.9114, 0.7746, 0.0105], ["O", 0.4866, 0.8201, 0.7369], ["La", 0.1683, 0.5742, 0.8351], ["O", 0.4269, 0.1011, 0.3998], ["Ga", 0.0283, 0.2812, 0.2504], ["O", 0.7719, 0.7886, 0.3665], ["O", 0.5142, 0.4569, 0.8746], ["Ga", 0.291, 0.277, 0.7501], ["O", 0.5889, 0.7584, 0.5101], ["O", 0.8227, 0.3402, 0.7745], ["La", 0.1389, 0.0291, 0.1939], ["O", 0.5243, 0.4997, 0.1213], ["O", 0.2549, 0.4278, 0.7104], ["O", 0.4344, 0.2351, 0.7787], ["O", 0.6621, 0.4329, 0.661], ["O", 0.2796, 0.7701, 0.8959], ["O", 0.8819, 0.3271, 0.2597], ["Ga", 0.8691, 0.6708, 0.3718], ["O", 0.7631, 0.076, 0.8323], ["O", 0.9828, 0.4186, 0.4875], ["O", 0.1747, 0.9867, 0.9814], ["O", 0.298, 0.7975, 0.6275], ["O", 0.2834, 0.188, 0.2092], ["Ga", 0.4536, 0.5505, 0.9848], ["Ga", 0.8528, 0.3985, 0.4006], ["Ga", 0.2017, 0.0416, 0.6295], ["La", 0.7093, 0.2773, 0.1242], ["O", 0.4411, 0.2718, 0.0517], ["O", 0.8102, 0.8617, 0.6274], ["Ga", 0.523, 0.7744, 0.3529], ["La", 0.4428, 0.083, 0.1525], ["O", 0.0673, 0.7517, 0.8291], ["Ga", 0.0196, 0.2597, 0.9647], ["O", 0.6353, 0.9085, 0.9043], ["Ga", 0.1467, 0.8361, 0.9382], ["O", 0.8714, 0.2991, 0.0045], ["O", 0.7369, 0.3295, 0.4714], ["O", 0.0617, 0.7835, 0.0707], ["Ga", 0.1992, 0.5106, 0.3152], ["La", 0.1378, 0.8094, 0.4968], ["O", 0.1631, 0.6625, 0.3242], ["Ga", 0.0268, 0.5541, 0.5579], ["O", 0.23, 0.2212, 0.8874], ["O", 0.0755, 0.9555, 0.6346], ["O", 0.5344, 0.6211, 0.3141], ["O", 0.7909, 0.8233, 0.09], ["O", 0.6465, 0.2552, 0.9219], ["O", 0.5102, 0.3786, 0.3766], ["La", 0.2552, 0.3454, 0.0736], ["O", 0.317, 0.4715, 0.2295], ["O", 0.068, 0.2124, 0.1078], ["O", 0.6219, 0.1402, 0.2371], ["Ga", 0.3508, 0.9635, 0.3878], ["La", 0.2694, 0.2311, 0.4062], ["Ga", 0.2823, 0.0706, 0.9039], ["O", 0.7814, 0.5399, 0.3774], ["O", 0.0593, 0.8785, 0.3097], ["O", 0.638, 0.1734, 0.6426], ["La", 0.9053, 0.0249, 0.699], ["O", 0.0978, 0.4242, 0.2243], ["O", 0.0784, 0.4103, 0.9449], ["La", 0.7016, 0.4895, 0.8525]]}, "run_times": ["r²SCAN and HSE06 on the channel's crystal in our DFT code (4 atoms): 11 s on 16 vCPUs (Intel Xeon).", "melt, quench and vibrations of the glass with PET-MAD, 6 runs (105 atoms): 949 to 1,960 s each on 4 vCPUs (AMD EPYC, Intel Xeon).", "r²SCAN relaxation of the glass in our DFT code, 6 runs (105 atoms): 133 to 322 s each on 16 vCPUs (AMD EPYC).", "levels of the glass in our DFT code, once with HSE06 and twice with dielectric-dependent PBE0, 6 runs (105 atoms): 443 to 688 s each on 16 vCPUs (AMD EPYC, Intel Xeon).", "melt and quench of the insulator on the channel with PET-MAD, 10 runs (292 atoms): 711 to 6,301 s each on 16 vCPUs (AMD EPYC, Intel Xeon).", "r²SCAN relaxation of the stack in our DFT code, 10 runs (382 atoms): 344 to 1,364 s each on 16 vCPUs (AMD EPYC, Intel Xeon)."]}